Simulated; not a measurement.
{"formula": "B5H11", "space_group": "P2_1/c", "property": "spin–orbit splittings at the band edges", "method": {"name": "r²SCAN with spin–orbit coupling", "program": "dft", "known_error": "In our tests on 11 semiconductors with no atom heavier than tellurium, r²SCAN's split-off energies were typically 5% under the measured ones (in Carrier and Wei, arXiv:cond-mat/0403409), while its gaps are usually too narrow, and its spin splittings have had only one test against measurement (Sakano et al., arXiv:1205.3005)."}, "notes": ["The bands, and so the gap, were made self-consistent with spin–orbit coupling, with no atom moved.", "The crystal has an inversion, which with time reversal keeps every level twofold, so no band's spins are split.", "Coordinates of k are in the reciprocal axes of the conventional cell.", "The remaining notes are on the crystal's structure and ground state.", "In a crystal of molecules, the gap in r²SCAN+rVV10 was typically 35 to 45% narrower than by G₀W₀ in our tests."], "structure": {"cell": {"a": 6.767, "b": 8.157, "c": 11.714, "beta": 122.42}, "sites": [["B", "4e", -0.0112, 0.2138, 0.115], ["B", "4e", 0.1697, 0.1623, 0.2928], ["B", "4e", 0.2058, 0.0443, 0.1818], ["B", "4e", 0.4525, 0.1091, 0.3297], ["B", "4e", 0.4793, 0.1071, 0.1906], ["H", "4e", 0.0165, 0.1679, 0.5639], ["H", "4e", 0.0628, 0.2045, 0.7344], ["H", "4e", 0.1044, 0.1105, 0.3615], ["H", "4e", 0.1269, 0.1285, 0.0757], ["H", "4e", 0.1415, 0.5941, 0.6631], ["H", "4e", 0.2066, 0.6677, 0.4309], ["H", "4e", 0.3736, 0.2364, 0.3697], ["H", "4e", 0.3827, 0.5046, 0.2941], ["H", "4e", 0.4136, 0.6981, 0.1934], ["H", "4e", 0.4378, 0.2143, 0.1116], ["H", "4e", 0.4386, 0.5192, 0.0779]], "relaxed_in": "r²SCAN+rVV10", "starting_structure": "a calculated one from the Materials Project"}, "values": {"r²SCAN_gap_without_the_coupling_eV": 4.97, "r²SCAN_gap_with_the_coupling_eV": 4.97, "valence_top_at": "Γ", "conduction_bottom_at": "zone-boundary point k = (0.5, 0, 0)", "valence_spin_splitting_meV": 0, "valence_spin_splitting_coefficient_α_eV_Å": 0, "conduction_spin_splitting_meV": 0, "conduction_spin_splitting_coefficient_α_eV_Å": 0}, "ground_state": {"method": "r²SCAN+rVV10", "program": "dft", "energy_above_hull_meV_per_atom": 32, "magnetic_order": "none"}, "notes_on_the_results": {"notes": ["Without the coupling, neither edge is a threefold level that lies clear of the other bands, so no split-off energy is given."]}, "run_times": {"this_property": ["r²SCAN single point, 2 runs (64 atoms): 7 s (24 k-points) and 13 s (72 k-points) on 16 vCPUs (AMD EPYC).", "r²SCAN single point with band energies, 2 runs (64 atoms, 24 k-points): 8 s (bands at 10 k-points) and 14 s (bands at 37 k-points) on 16 vCPUs (AMD EPYC).", "r²SCAN+SOC single point with band energies (64 atoms, 24 k-points, with a search for the band edges over many further k-points): 15 s on 16 vCPUs (AMD EPYC).", "Together these used 15 vCPU-minutes."]}}